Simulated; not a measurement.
{"formula": "TaFeOsGa", "space_group": "F-43m", "property": "refractive index and optical absorption", "method": {"name": "r²SCAN by independent particles, moved to HSE06's gap, without excitons, local fields, phonons or spin–orbit coupling", "program": "dft"}, "notes": ["The onsets share the error of HSE06's gap. In our tests on eight compounds of Cr, Fe, Co or Ni without moments, HSE06's gap was always wider than the measured one, by 0.5 to 2.3 eV, about as much as it lay above plain r²SCAN's.", "The remaining notes are on the crystal's structure and ground state.", "r²SCAN puts the magnetic metals Cr, Fe and Co too low in energy beside many of their compounds, so one that has been made can seem unstable, most of all where that element is among its competing phases.", "In an intermetallic compound, boride, carbide or silicide of a transition metal, the gap in r²SCAN can be too wide as well as too narrow."], "caution": "Some of these results are doubtful; see the notes after them.", "structure": {"cell": {"a": 6.062}, "sites": [["Ta", "4a", 0, 0, 0], ["Fe", "4c", 0.25, 0.25, 0.25], ["Os", "4d", 0.75, 0.75, 0.75], ["Ga", "4b", 0.5, 0.5, 0.5]], "relaxed_in": "r²SCAN", "starting_structure": "a calculated one from the Open Quantum Materials Database"}, "values": {"refractive_index_at_long_wavelengths": 4.42, "electronic_permittivity": 19.5, "refractive_index_at_589_nm": 5.16, "abbe_number": null, "onset_of_direct_absorption_at_1_per_μm_eV": 1.75, "onset_above_band_gap_eV": 0.62, "onset_of_direct_absorption_at_10_per_μm_eV": 2.14, "direct_absorption_at_589_nm_per_μm": 9.8, "efficiency_of_an_ideal_solar_cell_0.5_μm_thick_by_direct_absorption_percent": 15.7}, "ground_state": {"method": "r²SCAN", "program": "dft", "energy_above_hull_meV_per_atom": 43, "magnetic_order": "none"}, "notes_on_the_results": {"notes": ["The shift to HSE06's gap, of 1.26 eV, is probably set by d or f levels. It would then be false for the other transitions, and this spectrum far from the real one.", "Every transition is moved up by 1.26 eV, which makes the least direct gap 1.75 eV, as in HSE06. The band gap in HSE06 is 1.13 eV, and without phonons nothing is absorbed between the two.", "The transition across r²SCAN's least direct gap, at Γ, is allowed: its Kane energy 2|p|²/m is 1.20 eV, as a mean over polarisations. Several states lie at each end, and the Kane energy is summed over those at one end.", "Up to 9 eV, the mean ε₂, smoothed by 0.1 eV, has peaks of 39 at 4.0 eV, 31 at 5.1 eV and 12 at 7.2 eV.", "Light of 589 nm lies above the direct gap, so the index there is the real part of a complex one, which we haven't tested and which can change fast with the wavelength. The index rises by 0.6502 from 656 to 486 nm, for an Abbe number of 6.4, which doesn't count, since the crystal absorbs at or near those wavelengths.", "Sunlight (AM1.5G) offers 43.5 mA/cm² above the band gap of 1.13 eV, of which a film 500 nm thick on a mirror, with no reflection at its front, absorbs 21.0 by direct transitions. With only the radiative loss of a perfect absorber with that gap, a film's efficiency would be 15.7%. With so indirect a gap a real film also absorbs with a phonon's help, as silicon does, and could be far more efficient. That is as uncertain as the absorption near the edge.", "The shift exceeds the gap that it corrects, so the strength of the absorption near the edge is uncertain."], "on_the_method": {"known_error": "In our test on pyrite, in which so large a shift was set by d levels, this method put the edge of absorption over 1 eV too high."}}, "run_times": {"this_property": ["HSE06 single point with band energies (4 atoms, 7×7×7 k-mesh, bands at 2 k-points): 16 s on 16 vCPUs (Intel Xeon).", "r²SCAN single point with independent-particle optics (4 atoms, 8×8×8 k-mesh, 57 bands, k·p interpolation between the k-points): 24 s on 4 vCPUs (Intel Xeon).", "r²SCAN single point with independent-particle optics (4 atoms, 8×8×8 k-mesh, 1 k-point for the optics, 21 empty bands): 14 s on 4 vCPUs (Intel Xeon).", "Together these used 6.8 vCPU-minutes."]}}